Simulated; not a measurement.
{"formula": "BaLa3Mn4O10", "space_group": "Cc", "property": "refractive index and optical absorption", "method": {"name": "r²SCAN+U by independent particles, moved to HSE06's gap, without excitons, local fields, phonons or spin–orbit coupling", "program": "dft", "known_error": "We have no test on magnets, and in our tests on 54 other crystals with direct gaps over 1.2 eV, it missed the refractive index measured below the gap by 3% on average."}, "notes": ["In a magnet one shift for all transitions is crude, and those within an ion's own shell, which colour many such crystals, are missing. r²SCAN+U misplaces the f levels of La, so the transitions from or to them are unreliable.", "The onsets share the error of HSE06's gap. In our tests on 44 magnetic insulators of 3d metals, HSE06 missed the measured gap, mostly an edge of absorption, by 0.7 eV on average, and was usually too wide.", "The remaining notes are on the crystal's structure and ground state.", "In our tests on oxides, the gap in r²SCAN with a U missed measured ones by 0.5 eV on average, and was about as often too wide as too narrow.", "r²SCAN+U can choose the wrong magnetic order, or give one to a crystal that really has none."], "caution": "The crystal's structure or ground state is in some doubt; see the notes after the results.", "structure": {"cell": {"a": 17.294, "b": 5.605, "c": 11.404, "beta": 109.13}, "sites": [["Ba", "4a", -0.001, 0.0062, 0], ["La", "4a", 0.0027, 0.4819, 0.7629], ["La", "4a", 0.2249, 0.4899, 0.3583], ["La", "4a", 0.2279, 0.0195, 0.1266], ["Mn", "4a", 0.1157, 0.0027, 0.3127], ["Mn", "4a", 0.1178, 0.4947, 0.5636], ["Mn", "4a", 0.3638, 0.0345, 0.9594], ["Mn", "4a", 0.3657, 0.469, 0.6613], ["O", "4a", 0.1013, 0.2757, 0.1825], ["O", "4a", 0.1196, 0.2526, 0.6851], ["O", "4a", 0.133, 0.2549, 0.4508], ["O", "4a", 0.1327, 0.2608, 0.9492], ["O", "4a", 0.251, 0.0421, 0.3438], ["O", "4a", 0.2557, 0.4538, 0.1699], ["O", "4a", 0.3511, 0.3907, 0.9887], ["O", "4a", 0.3663, 0.0975, 0.6343], ["O", "4a", 0.4773, -0.0057, 0.4502], ["O", "4a", 0.4823, 0.4425, 0.2567]], "relaxed_in": "r²SCAN+U (U = 1.7 eV on Mn)", "starting_structure": "a calculated one from the Materials Project"}, "values": {"refractive_index_at_long_wavelengths": 2.3, "electronic_permittivity": 5.28, "refractive_index_at_589_nm": 1.66, "refractive_index_at_589_nm_by_polarisation": {"along b": 1.63, "along c": 1.48, "perpendicular to the bc plane": 2.15}, "birefringence_at_long_wavelengths": 0.362, "birefringence_at_589_nm": 0.673, "abbe_number": null, "onset_of_direct_absorption_at_1_per_μm_eV": 1.72, "onset_above_band_gap_eV": 0.14, "onset_of_direct_absorption_at_10_per_μm_eV": 1.75, "direct_absorption_at_589_nm_per_μm": 16, "efficiency_of_an_ideal_solar_cell_0.5_μm_thick_by_direct_absorption_percent": 25.7}, "ground_state": {"method": "r²SCAN+U", "program": "dft", "energy_above_hull_meV_per_atom": 34, "magnetic_order": "antiferromagnetic", "kind_of_order_is_decided_in_this_method": false}, "notes_on_the_results": {"notes": ["Every transition is moved up by 0.82 eV, which makes the least direct gap 1.72 eV, as in HSE06. The band gap in HSE06 is 1.58 eV, and without phonons nothing is absorbed between the two.", "The transition across r²SCAN+U's least direct gap is forbidden or nearly so: its Kane energy 2|p|²/m is under 0.01 eV. The first transition at that point whose mean Kane energy is 1 eV or more lies 0.20 eV higher. But absorption is strong just above that gap, so the transition across the least direct gap doesn't describe the edge.", "Some polarisation reaches 1 per μm at 1.72 eV, and at 3.13 eV all of them do, a spread of 1.41 eV. The first polarisation lies along c and the last at 30° from a, 79° apart.", "Up to 9 eV, the mean ε₂, smoothed by 0.1 eV, has a peak of 6.1 at 1.9 eV.", "Light of 589 nm lies above the direct gap, so the index there is the real part of a complex one, which we haven't tested and which can change fast with the wavelength. The mean index doesn't rise from 656 nm to 486, where it is 2.91 and 1.80, so it has no Abbe number.", "Sunlight (AM1.5G) offers 26.0 mA/cm² above the band gap of 1.58 eV, of which a film 500 nm thick on a mirror, with no reflection at its front, absorbs 21.8 by direct transitions. With only the radiative loss of a perfect absorber with that gap, a film's efficiency would be 25.7%.", "The remaining notes are on the crystal's structure and ground state.", "The magnetic order is undecided, since the lowest states are too close to rank with confidence."]}, "run_times": {"this_property": ["HSE06 single point with band energies (72 atoms, 6 k-points, bands at 3 k-points, spin-polarised): 2.5 min on 32 vCPUs (Intel Xeon).", "r²SCAN+U single point with independent-particle optics (72 atoms, 50 k-points, 789 bands, k·p interpolation between the k-points, spin-polarised): 15 min on 32 vCPUs (Intel Xeon).", "r²SCAN+U single point with independent-particle optics (72 atoms, 50 k-points, 1 k-point for the optics, 336 empty bands, spin-polarised): 27 min on 16 vCPUs (AMD EPYC).", "Together these used 17 vCPU-hours."]}}